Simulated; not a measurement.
{"title": "Cl* + H* → HCl(g), at the two atoms of one dimer (Ge–Cl and Ge–H) on otherwise H-covered Si(001)-2×1, with its top layer of Ge", "sort": "recombinative desorption", "process": "epitaxy on Si from the vapour, or its doping, pretreatment or contamination", "equation": "Cl* + H* → HCl(g)", "surface": "H-covered Si(001)-2×1, with its top layer of Ge: rows of dimers, eight to a cell. Each dangling bond bears H, except at the reacting site. The site is the two atoms of one dimer (Ge and Ge), of which the first bears Cl and the second H. In the equation, * marks a group on the surface.", "series": [{"series": "recombinative desorption, as the top layers change (reaction: Cl* + H* → HCl(g); crystal: Si; face: (001)-2×1; cover of the other sites: H; site: the two atoms of one dimer)", "what_changes": "the top layers", "here": "with its top layer of Ge, at the two atoms of one dimer (Ge–Cl and Ge–H)"}, {"series": "recombinative desorption, as the reaction changes (crystal: Si; face: (001)-2×1; cover of the other sites: H; site: the two atoms of one dimer; top layers: with its top layer of Ge)", "what_changes": "the reaction", "here": "Cl* + H* → HCl(g), at the two atoms of one dimer (Ge–Cl and Ge–H)"}, {"series": "recombinative desorption, as the cover of the other sites changes (reaction: Cl* + H* → HCl(g); crystal: Si; face: (001)-2×1; top layers: with its top layer of Ge; at the two atoms of one dimer (Ge–Cl and Ge–H))", "what_changes": "the cover of the other sites", "here": "H"}, {"series": "recombinative desorption, as the site changes (reaction: Cl* + H* → HCl(g); crystal: Si; face: (001)-2×1; cover of the other sites: H; top layers: with its top layer of Ge)", "what_changes": "the site", "here": "at the two atoms of one dimer (Ge–Cl and Ge–H)"}], "method": {"slab": "The slab has 7 atomic layers, and was built at the bulk's r²SCAN+rVV10 lattice constants. Its lowest two layers are held, as is the underside's ending of H. The top's reconstruction and cover were chosen, and weren't tested against others. For this record DFT relaxed all but the 64 held atoms of the slab's 160 (Ge₁₆Si₉₆H₄₇Cl), in a periodic cell of 15.37 by 15.37 Å at 90° (2.36 nm²) that is 25 Å high.", "dft": "Plane-wave PAW DFT in our DFT code, with a cutoff of 510 eV (around which the plane waves fade out), the single k-point (0.25, 0.25), Gaussian smearing of 0.02 eV and a dipole correction. Each gas is one molecule in a box, at the same cutoff. Structures were converged on r²SCAN+rVV10's own forces, to 0.03 eV/Å unless a doubt says otherwise, by our optimiser, in which a learned potential only chooses the next point. Each energy is then a single point with a search for lower electronic states, magnetic ones included. The values in HSE06-D3(BJ), rev-vdW-DF2, RPBE and ωB97M-V are such single points on r²SCAN+rVV10's structures, and not those methods' own minima or saddles. RPBE has no dispersion term, so can put a state that dispersion binds, as it does a large adsorbed molecule, far too high.", "search": "Paths were searched with the potential PET-MAD (PET-MAD-S 1.6, learned from r²SCAN without spin), with D3(BJ) added. From 3 choices of reacting atoms it relaxed 189 poses with the bonds half made, tried to climb from 3 of them to saddles, and drove the bonds from 20 other starts, and found 22 paths, repeats included. 2 of the lowest paths were then tried in DFT. The record gives one that runs downhill from the gas if there is one, and otherwise the lowest, preferring those without side reactions. A lower path, or another reaction altogether, may exist.", "clusters": "A value “on a cluster” is the slab's in ωB97M-V, plus the named method's less ωB97M-V's on H13ClGe2Si7, which is cut from each structure around the reacting atoms, with H on its 12 cut bonds. A gas is its own cluster. Those runs are our DFT code's, all-electron and scalar-relativistic, with the functionals in x2c-TZVPPall with added diffuse functions, and with no counterpoise correction. CCSD(T) is on restricted Hartree–Fock orbitals, with a frozen core and frozen natural orbitals, in x2c-TZVPPall, and MP2 adds the step to x2c-QZVPPall with diffuse functions, without extrapolating. Whatever the cluster leaves out, such as most of a molecule's binding by dispersion, stays the hybrid's. As a test of the cut, the change from r²SCAN+rVV10 to ωB97M-V in the reaction energy differs by 0.05 eV between cluster and slab, or 2% of that value.", "zero_point_terms": "They are harmonic, from the vibrations of 8 atoms at and around the reacting bonds, with all the others held. Each is for r²SCAN+rVV10's own states, and needn't suit a method whose value is between others.", "warnings": "The optimiser's points go through the program's interface for dynamics, which can warn of a trajectory's energy whenever the search jumps to an unrelated structure. A real change of electronic state at a given structure shows against its single point, and is then listed as a doubt."}, "known_errors": ["This sort of step missed our check against measurements. Against 6 measured barriers to the desorption of H₂ from Si, Ge and diamond, and of HCl and HBr from Ge, with zero-point terms added and the lowest of our mechanisms for each, r²SCAN+rVV10 was off by 0.33 eV on average (15% of their mean size), and too high in 4. On the same structures the error was 0.34 eV (15%) in HSE06-D3(BJ), 0.43 eV (19%) in rev-vdW-DF2, 0.49 eV (21%) in RPBE. Of 8 differences over 0.3 eV between those cases, r²SCAN+rVV10 had the right sign in 8, and was off by 0.63 eV (39%) on average. Most of the references rest on desorption peaks with an assumed prefactor, and are uncertain by about 15%. The largest misses, on diamond, are each for one mechanism. ", "In 94 random steps of this kind, a second search with two to four times the tries found a path more than 0.1 eV lower, or one with no barrier, in 6, where barriers averaged 1.0 eV. Six slower ones hadn't ended, and neither search can find a mechanism that wasn't among its routes.", "On our structures, mostly of non-metals, VASP's single points repeated 133 of r²SCAN+rVV10's barriers to 0.008 eV on average (1% of their mean size), and 159 reaction energies to 0.012 eV (1%). A finer k-mesh moved such values by under 0.01 eV on average (under 1%), and by 0.17 eV at most.", "Energies are electronic ones, extrapolated to no smearing, with no zero-point, thermal or entropy terms and no spin–orbit coupling. They hold for this slab and coverage, and the slab's size wasn't varied for this case."], "reacting_bonds": {"site_and_mechanism": "the two groups join and leave", "bonds_to_form": ["Cl160–H159"], "bonds_to_break": ["Ge12–H159"], "bonds_free_to_break_or_stay": ["Ge11–Cl160"]}, "outcome": "No saddle was found. The path rose to a shallow minimum 1.86 eV above its start. So as far as it was followed, the step needs only the rise to the products apart. The rest of the way to the gas wasn't calculated.", "values": [{"quantity": "rise with no saddle", "definition": "The energy of the products apart less that of the surface before the step. r²SCAN+rVV10 found no saddle on the way. The other methods didn't test for one.", "eV": {"r²SCAN+rVV10": 2.2, "CCSD(T) on a cluster": 2.2, "HSE06-D3(BJ)": 2.18, "rev-vdW-DF2": 1.87, "RPBE": 1.54, "ωB97M-V": 2.29}, "agreement": "The slab's 4 methods with dispersion span 0.42 eV, or 19% of r²SCAN+rVV10's value.", "zero_point_term_to_add_eV": {"r²SCAN+rVV10": -0.06}}, {"quantity": "reaction energy", "definition": "The energy of the products apart less that of the surface before the step. It's negative where the step releases energy. The surface after is the lowest of 3 relaxed forms.", "eV": {"r²SCAN+rVV10": 2.2, "CCSD(T) on a cluster": 2.2, "HSE06-D3(BJ)": 2.18, "rev-vdW-DF2": 1.87, "RPBE": 1.54, "ωB97M-V": 2.29}, "agreement": "The slab's 4 methods with dispersion agree on the sign, and span 0.42 eV, or 19% of r²SCAN+rVV10's value. RPBE, without dispersion, has the same sign as r²SCAN+rVV10.", "zero_point_term_to_add_eV": {"r²SCAN+rVV10": -0.06}}, {"quantity": "reaction energy before anything leaves", "definition": "The energy of the path's end less that of the surface before the step.", "eV": {"r²SCAN+rVV10": 1.86, "CCSD(T) on a cluster": 1.93, "HSE06-D3(BJ)": 1.83, "rev-vdW-DF2": 1.57, "RPBE": 1.55, "ωB97M-V": 1.95}, "agreement": "The slab's 4 methods with dispersion agree on the sign, and span 0.38 eV, or 20% of r²SCAN+rVV10's value. RPBE, without dispersion, has the same sign as r²SCAN+rVV10.", "zero_point_term_to_add_eV": {"r²SCAN+rVV10": -0.04}}, {"quantity": "desorption energy of what leaves", "definition": "The energy of the products apart less that of the path's end. It includes the surface's relaxation afterwards, and no barrier to it was searched for.", "eV": {"r²SCAN+rVV10": 0.34, "CCSD(T) on a cluster": 0.26, "HSE06-D3(BJ)": 0.36, "rev-vdW-DF2": 0.3, "RPBE": -0.01, "ωB97M-V": 0.33}, "agreement": "The slab's 4 methods with dispersion agree on the sign, and span 0.06 eV, or 18% of r²SCAN+rVV10's value.", "zero_point_term_to_add_eV": {"r²SCAN+rVV10": -0.03}}], "states": {"about": "All of these are r²SCAN+rVV10's, unless a key names another method. An atom's number is its place in the cell, and a bonded neighbour is any atom within about 1.3 times the sum of the covalent radii, which at a saddle can be a mere contact. Energies count from the surface before the step, with any arriving gas far away. Stiff vibrations are the harmonic ones above 1300 cm⁻¹, of the atoms around the reacting bonds alone. Bader's charges are left out where their basins were doubtful, and on a slab with covalent bonds between like atoms, where their signs can mislead. Löwdin's are on another scale, and are too positive by the electrons that their orbitals miss, as their mean shows. A slab's gap and edges are those of the whole thin slab at its k-points, surface states and underside included, so they aren't the material's own. Those points omit Γ, so they can overstate even the slab's gap, and serve only to compare states. Where a molecule has no bound empty level, its LUMO is a state of its box. The dipole is the whole cell's, and is positive where its positive end is on top.", "in_order": [{"state": "the surface before the step", "is": "a minimum", "energy_eV": 0.0, "lengths_Å": {"Cl160–H159": 3.9, "Ge12–H159": 1.53, "Ge11–Cl160": 2.19}, "stiff_vibrations_per_cm": [2078], "bonded_neighbours_Å": {"Ge11": "Cl160 2.19, Si23 2.38, Si27 2.38, Ge12 2.50", "Ge12": "H159 1.53, Si28 2.38, Si24 2.38, Ge11 2.50", "H159": "Ge12 1.53", "Cl160": "Ge11 2.19"}, "loewdin_charges_e": {"Ge11": 0.27, "Ge12": 0.05, "H159": 0.0, "Cl160": -0.28, "mean of all atoms": 0.04}, "gap_eV": {"r²SCAN+rVV10": 1.98, "HSE06-D3(BJ)": 2.44}, "band_edges_from_the_vacuum_eV": {"r²SCAN+rVV10": {"highest_filled": -5.45, "lowest_empty": -3.47}, "HSE06-D3(BJ)": {"highest_filled": -5.68, "lowest_empty": -3.24}}, "dipole_e_Å": 0.03}, {"state": "the path's start", "is": "a minimum", "energy_eV": 0.0, "lengths_Å": {"Cl160–H159": 3.86, "Ge12–H159": 1.53, "Ge11–Cl160": 2.19}}, {"state": "the path's end", "is": "a minimum", "energy_eV": 1.86, "lengths_Å": {"Cl160–H159": 1.33, "Ge12–H159": 2.47, "Ge11–Cl160": 2.8}, "stiff_vibrations_per_cm": [2288], "bonded_neighbours_Å": {"Ge11": "Si27 2.36, Si23 2.36, Ge12 2.51", "Ge12": "Si28 2.44, Si24 2.44, Ge11 2.51", "H159": "Cl160 1.33", "Cl160": "H159 1.33"}, "loewdin_charges_e": {"Ge11": 0.2, "Ge12": -0.24, "H159": 0.25, "Cl160": -0.1, "mean of all atoms": 0.04}, "gap_eV": {"r²SCAN+rVV10": 1.58, "HSE06-D3(BJ)": 2.02}, "dipole_e_Å": 0.24}, {"state": "the surface after the step", "is": "a minimum", "bonded_neighbours_Å": {"Ge11": "Si23 2.37, Si27 2.37, Ge12 2.48", "Ge12": "Si24 2.45, Si28 2.45, Ge11 2.48"}, "loewdin_charges_e": {"Ge11": 0.19, "Ge12": -0.16, "mean of all atoms": 0.04}, "gap_eV": {"r²SCAN+rVV10": 1.22, "HSE06-D3(BJ)": 1.65}, "band_edges_from_the_vacuum_eV": {"r²SCAN+rVV10": {"highest_filled": -5.26, "lowest_empty": -4.04}, "HSE06-D3(BJ)": {"highest_filled": -5.46, "lowest_empty": -3.81}}, "dipole_e_Å": 0.19}, {"state": "the leaving gas", "is": "a molecule of HCl", "lengths_Å": {"Cl160–H159": 1.28}, "stiff_vibrations_per_cm": [2972], "bonded_neighbours_Å": {"H159": "Cl160 1.28", "Cl160": "H159 1.28"}, "loewdin_charges_e": {"H159": 0.28, "Cl160": -0.19, "mean of all atoms": 0.05}, "homo_lumo_gap_eV": {"r²SCAN+rVV10": 7.77, "HSE06-D3(BJ)": 8.29}}]}, "structures": {"about": "Positions in Å of the reacting groups and the atoms that hold them, with the vacuum along +z. The slab is periodic in its plane, so two bonded atoms may be printed a cell apart. The minima and saddles are r²SCAN+rVV10's.", "the path's start": "Ge11 8.39 7.69 14.96; Ge12 10.88 7.69 15.04; Si23 7.78 5.74 13.75; Si24 11.44 5.76 13.76; Si27 7.77 9.64 13.75; Si28 11.44 9.61 13.76; H159 11.39 7.69 16.48; Cl160 7.56 7.69 16.99", "the path's end": "Ge11 8.66 7.69 14.68; Ge12 11.08 7.69 15.36; Si23 7.77 5.71 13.73; Si24 11.44 5.85 13.80; Si27 7.77 9.66 13.74; Si28 11.44 9.52 13.80; H159 9.45 7.69 17.22; Cl160 8.15 7.68 17.44"}, "run_times": ["relaxations with the learned potential PET-MAD and D3(BJ) (160 atoms): 37 s on 8 vCPUs (AMD EPYC).", "search for the step's paths with the learned potential PET-MAD and D3(BJ) (160 atoms): 3,232 s on 16 vCPUs (AMD EPYC).", "r²SCAN+rVV10 relaxation in our DFT code, with the learned potential PET-MAD choosing the steps, 4 runs (158 to 160 atoms): 47 to 102 s each on 16 vCPUs (AMD EPYC, Intel Xeon).", "r²SCAN+rVV10 single point in our DFT code, with a search for lower electronic states, 7 runs (158 to 160 atoms): 102 to 563 s each on 16 vCPUs (AMD EPYC, Intel Xeon).", "r²SCAN+rVV10 search for saddles and their ends in our DFT code, with the learned potential PET-MAD choosing the steps (160 atoms): 2,763 s on 16 vCPUs (AMD EPYC).", "r²SCAN+rVV10 relaxation of a molecule in our DFT code, with the learned potential PET-MAD choosing the steps (2 atoms): 18 s on 8 vCPUs (AMD EPYC).", "r²SCAN+rVV10 single point of a molecule in our DFT code, with a search for lower electronic states (2 atoms): 24 s on 8 vCPUs (Intel Xeon).", "rev-vdW-DF2 single point of a molecule in our DFT code, with a search for lower electronic states (2 atoms): 14 s on 8 vCPUs (AMD EPYC).", "RPBE single point of a molecule in our DFT code, with a search for lower electronic states (2 atoms): 7 s on 8 vCPUs (AMD EPYC).", "HSE06-D3(BJ) single point of a molecule in our DFT code, with a search for lower electronic states (2 atoms): 14 s on 8 vCPUs (Intel Xeon).", "ωB97M-V single point of a molecule in our DFT code, with a search for lower electronic states (2 atoms): 52 s on 8 vCPUs (Intel Xeon).", "rev-vdW-DF2 single point in our DFT code, with a search for lower electronic states (160 atoms): 70 s on 16 vCPUs (AMD EPYC).", "RPBE single point in our DFT code, with a search for lower electronic states (160 atoms): 135 s on 16 vCPUs (Intel Xeon).", "HSE06-D3(BJ) single point in our DFT code, with a search for lower electronic states (160 atoms): 26 s on one H200.", "ωB97M-V single point in our DFT code, with a search for lower electronic states (160 atoms): 76 s on one H200.", "rev-vdW-DF2 single points on 2 structures in our DFT code, with a search for lower electronic states (160 atoms): 149 s on 16 vCPUs (AMD EPYC).", "RPBE single points on 2 structures in our DFT code, with a search for lower electronic states (160 atoms): 108 s on 16 vCPUs (AMD EPYC).", "HSE06-D3(BJ) single points on 2 structures in our DFT code, with a search for lower electronic states (160 atoms): 47 s on one H200.", "ωB97M-V single points on 2 structures in our DFT code, with a search for lower electronic states (160 atoms): 133 s on one H200.", "r²SCAN+rVV10 force constants by finite differences in our DFT code, 3 runs (158 to 160 atoms): 411 to 572 s each on 16 vCPUs (AMD EPYC).", "r²SCAN+rVV10 force constants by finite differences in our DFT code (2 atoms): 45 s on 8 vCPUs (Intel Xeon).", "single points of a molecule or a capped cluster in HSE06-D3(BJ), ωB97M-V, r²SCAN+rVV10, in a triple-zeta basis, in our DFT code, 4 runs (2 to 23 atoms): 6 to 50 s each on 8 vCPUs (Intel Xeon).", "CCSD(T) of a molecule or a capped cluster in a triple-zeta basis, with MP2 in a quadruple-zeta one, in our DFT code, 3 runs (21 to 23 atoms): 65 to 156 s each on 32 vCPUs (AMD EPYC).", "CCSD(T) of a molecule or a capped cluster in a triple-zeta basis, with MP2 in a quadruple-zeta one, in our DFT code (2 atoms): 6 s on 8 vCPUs (Intel Xeon)."]}